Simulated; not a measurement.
{"material": "amorphous La₀.₇Al₀.₃O₁.₅ on 4H-SiC", "family": "amorphous insulators on GaN and silicon carbide", "design": {"channel": "4H-SiC", "host": "La", "guest": "Al", "share": 0.3, "nitrogen": 0}, "what": "one periodic stack of amorphous La₀.₇Al₀.₃O₁.₅ and 4H-SiC(0001), with two interfaces", "formula": "Al11La25C120H24O66Si120", "method": "Quenched from the melt with the learned potential PET-MAD, and partly relaxed in r²SCAN with the channel's inner planes held. The barriers use this stack's line-up, HSE06 edges for the channel, and dielectric-dependent PBE0 edges for the vibrating glass. The channel is two mirrored halves, whose backs are capped with hydrogen and face each other across a gap.", "check_against_measurements": {"summary": "Barriers for holes were compared with 18 photoemission values from three groups, mostly of simple oxides on GaN. A change of insulator within one group's values was 0.63 eV off, against 1.03 eV for predicting no change, but among the metal oxides alone it was hardly better than predicting no change. Barriers for electrons failed the same check (1.6 eV off, no better than no change), and oxynitrides, the interface's own dipole and the other properties are unchecked.", "properties": {"barrier for holes": {"bar": "missed, with an error in a change of 0.63 eV, where 0.5 was allowed and predicting no change gives 1.03", "least_change_taken_as_resolved": "0.65 eV"}}, "failed": {"barrier for electrons": "an error in a change of 1.63 eV, against a bar of 0.50 and 1.60 for predicting no change"}}, "known_limit": "Against 12 measured cases on GaN and SiC, ten of this method's conduction edges were within about 0.8 eV, as often high as low. MgO's was about 3 eV too low, and that of an oxide of Al and Ti 1.5 eV too high. So a change in the barrier for electrons between insulators was no better than predicting none.", "caveats": ["By our own rule, a cell is partly crystallised if its cations' strongest Bragg peak is over half a perfect crystal's. Glassy ones have 0.15 to 0.4 of it, and some lie between.", "The hybrid's gaps of these glasses can miss those of real films by about 2 eV either way. Silica's is 9.9 eV against a measured 8.9 (Afanas'ev and Stesmans, 2000), and MgO's barriers on GaN are 2.3 eV for holes and 0.1 for electrons, against a measured 1.2 and 2.8 (Supardan and colleagues, 2019)."], "quench_ps": 13.8, "partly_crystallised": false, "strongest_bragg_peak_of_the_cations": 0.277, "barriers_ev": {"electrons": 0.444, "holes": 1.929}, "r2scan_gap_at_one_k_point_ev": 2.894, "largest_force_left_ev_angstrom": 0.162, "structure_from_learned_potential": {"lattice_angstrom": [[9.228, 5.328, 0.0], [-9.228, 5.328, 0.0], [0.0, 0.0, 45.487]], "sites_fractional": [["Si", 0.9991, 0.5016, 0.6015], ["Si", 0.1642, 0.8282, 0.6014], ["Si", 0.0016, 0.0039, 0.6028], ["Si", 0.1709, 0.3374, 0.6019], ["Si", 0.3317, 0.6683, 0.6023], ["Si", 0.3315, 0.1663, 0.6035], ["Si", 0.5043, 0.5068, 0.6026], ["Si", 0.6661, 0.8369, 0.6008], ["Si", 0.5001, 0.0028, 0.6033], ["Si", 0.6662, 0.3357, 0.6041], ["Si", 0.8335, 0.6712, 0.6038], ["Si", 0.8364, 0.1698, 0.6017], ["C", 0.1661, 0.6651, 0.5874], ["C", 0.332, 0.0, 0.5894], ["C", 0.1675, 0.1683, 0.5886], ["C", 0.3365, 0.5038, 0.5891], ["C", 0.4986, 0.8354, 0.5886], ["C", 0.4992, 0.3351, 0.59], ["C", 0.6688, 0.6705, 0.5881], ["C", 0.8349, 0.0026, 0.5886], ["C", 0.6682, 0.1697, 0.5896], ["C", 0.8319, 0.5029, 0.5896], ["C", 1.0, 0.8361, 0.5895], ["C", 0.002, 0.3359, 0.5883], ["Si", 0.1667, 0.6663, 0.5465], ["Si", 0.3331, 0.0001, 0.5474], ["Si", 0.1668, 0.1666, 0.5471], ["Si", 0.334, 0.5007, 0.5472], ["Si", 0.4993, 0.8336, 0.5471], ["Si", 0.4998, 0.3336, 0.5477], ["Si", 0.667, 0.6669, 0.5469], ["Si", 0.8339, 0.0005, 0.5469], ["Si", 0.6669, 0.1674, 0.5475], ["Si", 0.8326, 0.5005, 0.5475], ["Si", 0.9997, 0.8339, 0.5473], ["Si", 0.0002, 0.3337, 0.5469], ["C", 0.1667, 0.5, 0.5334], ["C", 0.3333, 0.8333, 0.5334], ["C", 0.1667, 1.0, 0.5334], ["C", 0.3333, 0.3333, 0.5334], ["C", 0.5, 0.6667, 0.5334], ["C", 0.5, 0.1667, 0.5334], ["C", 0.6667, 0.5, 0.5334], ["C", 0.8333, 0.8333, 0.5334], ["C", 0.6667, 1.0, 0.5334], ["C", 0.8333, 0.3333, 0.5334], ["C", 0.0, 0.6667, 0.5334], ["C", 0.0, 0.1667, 0.5334], ["Si", 0.1667, 0.5, 0.4918], ["Si", 0.3333, 0.8333, 0.4918], ["Si", 0.1667, 1.0, 0.4918], ["Si", 0.3333, 0.3333, 0.4918], ["Si", 0.5, 0.6667, 0.4918], ["Si", 0.5, 0.1667, 0.4918], ["Si", 0.6667, 0.5, 0.4918], ["Si", 0.8333, 0.8333, 0.4918], ["Si", 0.6667, 1.0, 0.4918], ["Si", 0.8333, 0.3333, 0.4918], ["Si", 0.0, 0.6667, 0.4918], ["Si", 0.0, 0.1667, 0.4918], ["C", 0.1667, 0.6667, 0.4779], ["C", 0.3333, 0.0, 0.4779], ["C", 0.1667, 0.1667, 0.4779], ["C", 0.3333, 0.5, 0.4779], ["C", 0.5, 0.8333, 0.4779], ["C", 0.5, 0.3333, 0.4779], ["C", 0.6667, 0.6667, 0.4779], ["C", 0.8333, 0.0, 0.4779], ["C", 0.6667, 0.1667, 0.4779], ["C", 0.8333, 0.5, 0.4779], ["C", 0.0, 0.8333, 0.4779], ["C", 0.0, 0.3333, 0.4779], ["Si", 0.1667, 0.6667, 0.4364], ["Si", 0.3333, 0.0, 0.4364], ["Si", 0.1667, 0.1667, 0.4364], ["Si", 0.3333, 0.5, 0.4364], ["Si", 0.5, 0.8333, 0.4364], ["Si", 0.5, 0.3333, 0.4364], ["Si", 0.6667, 0.6667, 0.4364], ["Si", 0.8333, 0.0, 0.4364], ["Si", 0.6667, 0.1667, 0.4364], ["Si", 0.8333, 0.5, 0.4364], ["Si", 0.0, 0.8333, 0.4364], ["Si", 0.0, 0.3333, 0.4364], ["C", 1.0, 0.5, 0.4227], ["C", 0.1667, 0.8333, 0.4227], ["C", 0.0, 0.0, 0.4227], ["C", 0.1667, 0.3333, 0.4227], ["C", 0.3333, 0.6667, 0.4227], ["C", 0.3333, 0.1667, 0.4227], ["C", 0.5, 0.5, 0.4227], ["C", 0.6667, 0.8333, 0.4227], ["C", 0.5, 1.0, 0.4227], ["C", 0.6667, 0.3333, 0.4227], ["C", 0.8333, 0.6667, 0.4227], ["C", 0.8333, 0.1667, 0.4227], ["Si", 1.0, 0.5, 0.381], ["Si", 0.1667, 0.8333, 0.381], ["Si", 0.0, 0.0, 0.381], ["Si", 0.1667, 0.3333, 0.381], ["Si", 0.3333, 0.6667, 0.381], ["Si", 0.3333, 0.1667, 0.381], ["Si", 0.5, 0.5, 0.381], ["Si", 0.6667, 0.8333, 0.381], ["Si", 0.5, 1.0, 0.381], ["Si", 0.6667, 0.3333, 0.381], ["Si", 0.8333, 0.6667, 0.381], ["Si", 0.8333, 0.1667, 0.381], ["C", 0.1667, 0.6667, 0.3672], ["C", 0.3333, 0.0, 0.3672], ["C", 0.1667, 0.1667, 0.3672], ["C", 0.3333, 0.5, 0.3672], ["C", 0.5, 0.8333, 0.3672], ["C", 0.5, 0.3333, 0.3672], ["C", 0.6667, 0.6667, 0.3672], ["C", 0.8333, 0.0, 0.3672], ["C", 0.6667, 0.1667, 0.3672], ["C", 0.8333, 0.5, 0.3672], ["C", 0.0, 0.8333, 0.3672], ["C", 0.0, 0.3333, 0.3672], ["H", 0.1667, 0.6667, 0.3437], ["H", 0.3333, 0.0, 0.3437], ["H", 0.1667, 0.1667, 0.3437], ["H", 0.3333, 0.5, 0.3437], ["H", 0.5, 0.8333, 0.3437], ["H", 0.5, 0.3333, 0.3437], ["H", 0.6667, 0.6667, 0.3437], ["H", 0.8333, 0.0, 0.3437], ["H", 0.6667, 0.1667, 0.3437], ["H", 0.8333, 0.5, 0.3437], ["H", 0.0, 0.8333, 0.3437], ["H", 0.0, 0.3333, 0.3437], ["Si", 0.9985, 0.4991, 0.0022], ["Si", 0.1689, 0.8327, 0.0004], ["Si", 1.0, 0.0058, 0.9995], ["Si", 0.1671, 0.3335, 0.0015], ["Si", 0.3335, 0.6634, 0.0022], ["Si", 0.3335, 0.1646, 0.9983], ["Si", 0.5028, 0.5, 0.9998], ["Si", 0.6678, 0.8318, 0.9993], ["Si", 0.4959, 0.9928, 0.0001], ["Si", 0.6676, 0.3311, 0.9977], ["Si", 0.8336, 0.666, 0.9987], ["Si", 0.8319, 0.1649, 0.9994], ["C", 0.1672, 0.6663, 0.0149], ["C", 0.3332, 0.9998, 0.0139], ["C", 0.1689, 0.1676, 0.0136], ["C", 0.3351, 0.4979, 0.0141], ["C", 0.5008, 0.8301, 0.0141], ["C", 0.5006, 0.3316, 0.0123], ["C", 0.6683, 0.6658, 0.0138], ["C", 0.8321, 0.9993, 0.0137], ["C", 0.6643, 0.1636, 0.0125], ["C", 0.8313, 0.4992, 0.0133], ["C", 0.0007, 0.8351, 0.0119], ["C", 0.9992, 0.3315, 0.0145], ["Si", 0.1668, 0.667, 0.056], ["Si", 0.3334, 0.0004, 0.0553], ["Si", 0.1672, 0.1667, 0.0553], ["Si", 0.3339, 0.4995, 0.0558], ["Si", 0.5005, 0.8331, 0.0556], ["Si", 0.5003, 0.3328, 0.0547], ["Si", 0.6671, 0.6665, 0.0552], ["Si", 0.8329, 0.9998, 0.0552], ["Si", 0.6662, 0.1663, 0.0548], ["Si", 0.8322, 0.4997, 0.0552], ["Si", 0.9998, 0.8337, 0.0547], ["Si", 0.9996, 0.3325, 0.0558], ["C", 0.1667, 0.5, 0.0691], ["C", 0.3333, 0.8333, 0.0691], ["C", 0.1667, 1.0, 0.0691], ["C", 0.3333, 0.3333, 0.0691], ["C", 0.5, 0.6667, 0.0691], ["C", 0.5, 0.1667, 0.0691], ["C", 0.6667, 0.5, 0.0691], ["C", 0.8333, 0.8333, 0.0691], ["C", 0.6667, 1.0, 0.0691], ["C", 0.8333, 0.3333, 0.0691], ["C", 0.0, 0.6667, 0.0691], ["C", 0.0, 0.1667, 0.0691], ["Si", 0.1667, 0.5, 0.1107], ["Si", 0.3333, 0.8333, 0.1107], ["Si", 0.1667, 1.0, 0.1107], ["Si", 0.3333, 0.3333, 0.1107], ["Si", 0.5, 0.6667, 0.1107], ["Si", 0.5, 0.1667, 0.1107], ["Si", 0.6667, 0.5, 0.1107], ["Si", 0.8333, 0.8333, 0.1107], ["Si", 0.6667, 1.0, 0.1107], ["Si", 0.8333, 0.3333, 0.1107], ["Si", 0.0, 0.6667, 0.1107], ["Si", 0.0, 0.1667, 0.1107], ["C", 0.1667, 0.6667, 0.1246], ["C", 0.3333, 0.0, 0.1246], ["C", 0.1667, 0.1667, 0.1246], ["C", 0.3333, 0.5, 0.1246], ["C", 0.5, 0.8333, 0.1246], ["C", 0.5, 0.3333, 0.1246], ["C", 0.6667, 0.6667, 0.1246], ["C", 0.8333, 0.0, 0.1246], ["C", 0.6667, 0.1667, 0.1246], ["C", 0.8333, 0.5, 0.1246], ["C", 0.0, 0.8333, 0.1246], ["C", 0.0, 0.3333, 0.1246], ["Si", 0.1667, 0.6667, 0.1661], ["Si", 0.3333, 0.0, 0.1661], ["Si", 0.1667, 0.1667, 0.1661], ["Si", 0.3333, 0.5, 0.1661], ["Si", 0.5, 0.8333, 0.1661], ["Si", 0.5, 0.3333, 0.1661], ["Si", 0.6667, 0.6667, 0.1661], ["Si", 0.8333, 0.0, 0.1661], ["Si", 0.6667, 0.1667, 0.1661], ["Si", 0.8333, 0.5, 0.1661], ["Si", 0.0, 0.8333, 0.1661], ["Si", 0.0, 0.3333, 0.1661], ["C", 1.0, 0.5, 0.1798], ["C", 0.1667, 0.8333, 0.1798], ["C", 0.0, 0.0, 0.1798], ["C", 0.1667, 0.3333, 0.1798], ["C", 0.3333, 0.6667, 0.1798], ["C", 0.3333, 0.1667, 0.1798], ["C", 0.5, 0.5, 0.1798], ["C", 0.6667, 0.8333, 0.1798], ["C", 0.5, 1.0, 0.1798], ["C", 0.6667, 0.3333, 0.1798], ["C", 0.8333, 0.6667, 0.1798], ["C", 0.8333, 0.1667, 0.1798], ["Si", 1.0, 0.5, 0.2214], ["Si", 0.1667, 0.8333, 0.2214], ["Si", 0.0, 0.0, 0.2214], ["Si", 0.1667, 0.3333, 0.2214], ["Si", 0.3333, 0.6667, 0.2214], ["Si", 0.3333, 0.1667, 0.2214], ["Si", 0.5, 0.5, 0.2214], ["Si", 0.6667, 0.8333, 0.2214], ["Si", 0.5, 1.0, 0.2214], ["Si", 0.6667, 0.3333, 0.2214], ["Si", 0.8333, 0.6667, 0.2214], ["Si", 0.8333, 0.1667, 0.2214], ["C", 0.1667, 0.6667, 0.2353], ["C", 0.3333, 0.0, 0.2353], ["C", 0.1667, 0.1667, 0.2353], ["C", 0.3333, 0.5, 0.2353], ["C", 0.5, 0.8333, 0.2353], ["C", 0.5, 0.3333, 0.2353], ["C", 0.6667, 0.6667, 0.2353], ["C", 0.8333, 0.0, 0.2353], ["C", 0.6667, 0.1667, 0.2353], ["C", 0.8333, 0.5, 0.2353], ["C", 0.0, 0.8333, 0.2353], ["C", 0.0, 0.3333, 0.2353], ["H", 0.1667, 0.6667, 0.2588], ["H", 0.3333, 0.0, 0.2588], ["H", 0.1667, 0.1667, 0.2588], ["H", 0.3333, 0.5, 0.2588], ["H", 0.5, 0.8333, 0.2588], ["H", 0.5, 0.3333, 0.2588], ["H", 0.6667, 0.6667, 0.2588], ["H", 0.8333, 0.0, 0.2588], ["H", 0.6667, 0.1667, 0.2588], ["H", 0.8333, 0.5, 0.2588], ["H", 0.0, 0.8333, 0.2588], ["H", 0.0, 0.3333, 0.2588], ["O", 0.0031, 0.854, 0.8792], ["La", 0.3336, 0.8787, 0.7977], ["La", 0.2041, 0.1557, 0.7473], ["O", 0.6734, 0.3282, 0.9617], ["O", 0.7267, 0.5137, 0.8221], ["O", 0.6633, 0.8332, 0.6371], ["La", 0.803, 0.8979, 0.8848], ["O", 0.801, 0.2354, 0.8141], ["O", 0.0071, 0.1066, 0.9102], ["La", 0.1041, 0.9428, 0.9272], ["O", 0.0397, 0.9428, 0.8067], ["O", 0.1481, 0.7972, 0.6368], ["O", 0.8236, 0.6843, 0.6399], ["O", 0.3627, 0.0875, 0.769], ["La", 0.2249, 0.0567, 0.8501], ["O", 0.3301, 0.1606, 0.9621], ["O", 0.2892, 0.1158, 0.9002], ["La", 0.4681, 0.5914, 0.7476], ["La", 0.6477, 0.1058, 0.85], ["O", 0.0227, 0.2235, 0.6911], ["Al", 0.019, 0.1854, 0.6534], ["O", 0.3719, 0.3249, 0.8346], ["La", 0.5231, 0.1402, 0.9253], ["O", 0.6396, 0.7224, 0.6911], ["O", 0.9009, 0.574, 0.741], ["O", 0.3833, 0.8991, 0.9114], ["O", 0.6599, 0.3587, 0.7027], ["O", 0.4444, 0.1013, 0.8286], ["Al", 0.3036, 0.4177, 0.813], ["La", 0.8489, 0.7035, 0.7822], ["O", 0.004, 0.516, 0.8727], ["O", 0.3175, 0.4691, 0.8861], ["O", 0.0075, 0.0227, 0.6399], ["O", 0.1828, 0.6462, 0.923], ["O", 0.5555, 0.83, 0.8651], ["O", 0.181, 0.8302, 0.9642], ["O", 0.1208, 0.3584, 0.8186], ["O", 0.3182, 0.6516, 0.9656], ["O", 0.5237, 0.5304, 0.639], ["O", 0.7375, 0.2267, 0.8967], ["La", 0.5169, 0.0864, 0.7315], ["Al", 0.5686, 0.7781, 0.8285], ["O", 0.4721, 0.9623, 0.9647], ["La", 0.9777, 0.6707, 0.844], ["O", 0.1021, 0.5149, 0.6878], ["Al", 0.6682, 0.6684, 0.9474], ["La", 0.504, 0.856, 0.673], ["O", 0.3496, 0.1317, 0.7056], ["O", 0.0069, 0.036, 0.9639], ["La", 0.1476, 0.6821, 0.7311], ["La", 0.0384, 0.3134, 0.8711], ["O", 0.0035, 0.5004, 0.9664], ["La", 0.4627, 0.3406, 0.6751], ["Al", 0.9895, 0.1867, 0.9432], ["O", 0.6648, 0.3358, 0.6401], ["La", 0.3531, 0.3426, 0.9244], ["O", 0.5614, 0.374, 0.9009], ["Al", 0.7227, 0.4384, 0.7371], ["Al", 0.1487, 0.5015, 0.947], ["O", 0.1511, 0.4705, 0.7424], ["La", 0.8342, 0.9705, 0.7207], ["La", 0.823, 0.3229, 0.6737], ["Al", 0.6759, 0.6919, 0.655], ["O", 0.3185, 0.6687, 0.6386], ["O", 0.68, 0.0635, 0.6996], ["O", 0.0668, 0.6552, 0.7931], ["O", 0.871, 0.085, 0.8531], ["O", 0.1646, 0.3438, 0.9643], ["O", 0.5123, 0.5127, 0.9632], ["O", 0.6937, 0.2886, 0.7589], ["La", 0.9663, 0.3883, 0.7825], ["O", 0.0027, 0.5069, 0.6376], ["O", 0.7375, 0.8212, 0.7616], ["La", 0.5586, 0.5179, 0.8643], ["O", 0.0302, 0.3563, 0.9226], ["O", 0.2296, 0.825, 0.8456], ["O", 0.3485, 0.3823, 0.7773], ["O", 0.7338, 0.7786, 0.8314], ["La", 0.3054, 0.7005, 0.8788], ["La", 0.857, 0.4469, 0.9215], ["O", 0.8415, 0.1689, 0.9636], ["O", 0.5745, 0.9203, 0.8084], ["O", 0.6698, 0.6727, 0.9092], ["O", 0.4212, 0.6073, 0.8195], ["O", 0.0423, 0.9522, 0.7177], ["O", 0.9693, 0.1418, 0.7582], ["O", 0.3252, 0.1614, 0.6397], ["O", 0.8593, 0.1761, 0.6383], ["O", 0.3238, 0.4087, 0.7093], ["Al", 0.1531, 0.4, 0.7066], ["O", 0.1704, 0.331, 0.6378], ["La", 0.8668, 0.0244, 0.8028], ["La", 0.5387, 0.31, 0.7972], ["La", 0.1671, 0.9631, 0.6738], ["O", 0.8236, 0.6651, 0.962], ["O", 0.6256, 0.5087, 0.7554], ["O", 0.3917, 0.8244, 0.7469], ["Al", 0.1597, 0.6484, 0.6574], ["Al", 0.3178, 0.8039, 0.9453], ["O", 0.2517, 0.7958, 0.686], ["O", 0.6688, 0.8183, 0.9635], ["O", 0.5029, 0.0034, 0.6388]]}, "structure_after_r2scan": {"lattice_angstrom": [[9.228, 5.328, 0.0], [-9.228, 5.328, 0.0], [0.0, 0.0, 45.487]], "sites_fractional": [["Si", 0.9997, 0.5018, 0.6015], ["Si", 0.165, 0.8281, 0.6014], ["Si", 0.0011, 0.0013, 0.6025], ["Si", 0.1707, 0.3362, 0.6017], ["Si", 0.3332, 0.6682, 0.6019], ["Si", 0.3291, 0.1623, 0.6035], ["Si", 0.5039, 0.5055, 0.6026], ["Si", 0.6661, 0.8356, 0.6009], ["Si", 0.5007, 0.0021, 0.6032], ["Si", 0.6675, 0.3346, 0.604], ["Si", 0.8335, 0.67, 0.6039], ["Si", 0.8367, 0.1688, 0.6017], ["C", 0.1668, 0.665, 0.5873], ["C", 0.3325, 0.9988, 0.5891], ["C", 0.1668, 0.1669, 0.5884], ["C", 0.3364, 0.5027, 0.589], ["C", 0.4996, 0.8351, 0.5885], ["C", 0.4987, 0.3332, 0.5905], ["C", 0.6686, 0.6693, 0.5881], ["C", 0.8346, 0.0013, 0.5886], ["C", 0.6688, 0.1688, 0.5894], ["C", 0.8324, 0.5024, 0.5895], ["C", 0.0001, 0.8346, 0.5893], ["C", 0.002, 0.3356, 0.5883], ["Si", 0.1668, 0.6662, 0.5466], ["Si", 0.3332, 0.9997, 0.5475], ["Si", 0.1667, 0.1663, 0.5471], ["Si", 0.3339, 0.5004, 0.5472], ["Si", 0.4996, 0.8336, 0.5471], ["Si", 0.4996, 0.3331, 0.5479], ["Si", 0.6671, 0.6667, 0.547], ["Si", 0.8337, 0.0003, 0.547], ["Si", 0.6671, 0.1672, 0.5475], ["Si", 0.8328, 0.5005, 0.5476], ["Si", 0.9997, 0.8336, 0.5474], ["Si", 0.0002, 0.3338, 0.547], ["C", 0.1667, 0.5, 0.5334], ["C", 0.3333, 0.8333, 0.5334], ["C", 0.1667, 1.0, 0.5334], ["C", 0.3333, 0.3333, 0.5334], ["C", 0.5, 0.6667, 0.5334], ["C", 0.5, 0.1667, 0.5334], ["C", 0.6667, 0.5, 0.5334], ["C", 0.8333, 0.8333, 0.5334], ["C", 0.6667, 1.0, 0.5334], ["C", 0.8333, 0.3333, 0.5334], ["C", 0.0, 0.6667, 0.5334], ["C", 0.0, 0.1667, 0.5334], ["Si", 0.1667, 0.5, 0.4918], ["Si", 0.3333, 0.8333, 0.4918], ["Si", 0.1667, 1.0, 0.4918], ["Si", 0.3333, 0.3333, 0.4918], ["Si", 0.5, 0.6667, 0.4918], ["Si", 0.5, 0.1667, 0.4918], ["Si", 0.6667, 0.5, 0.4918], ["Si", 0.8333, 0.8333, 0.4918], ["Si", 0.6667, 1.0, 0.4918], ["Si", 0.8333, 0.3333, 0.4918], ["Si", 0.0, 0.6667, 0.4918], ["Si", 0.0, 0.1667, 0.4918], ["C", 0.1667, 0.6667, 0.4779], ["C", 0.3333, 0.0, 0.4779], ["C", 0.1667, 0.1667, 0.4779], ["C", 0.3333, 0.5, 0.4779], ["C", 0.5, 0.8333, 0.4779], ["C", 0.5, 0.3333, 0.4779], ["C", 0.6667, 0.6667, 0.4779], ["C", 0.8333, 0.0, 0.4779], ["C", 0.6667, 0.1667, 0.4779], ["C", 0.8333, 0.5, 0.4779], ["C", 0.0, 0.8333, 0.4779], ["C", 0.0, 0.3333, 0.4779], ["Si", 0.1667, 0.6667, 0.4364], ["Si", 0.3333, 0.0, 0.4364], ["Si", 0.1667, 0.1667, 0.4364], ["Si", 0.3333, 0.5, 0.4364], ["Si", 0.5, 0.8333, 0.4364], ["Si", 0.5, 0.3333, 0.4364], ["Si", 0.6667, 0.6667, 0.4364], ["Si", 0.8333, 0.0, 0.4364], ["Si", 0.6667, 0.1667, 0.4364], ["Si", 0.8333, 0.5, 0.4364], ["Si", 0.0, 0.8333, 0.4364], ["Si", 0.0, 0.3333, 0.4364], ["C", 1.0, 0.5, 0.4227], ["C", 0.1667, 0.8333, 0.4227], ["C", 0.0, 0.0, 0.4227], ["C", 0.1667, 0.3333, 0.4227], ["C", 0.3333, 0.6667, 0.4227], ["C", 0.3333, 0.1667, 0.4227], ["C", 0.5, 0.5, 0.4227], ["C", 0.6667, 0.8333, 0.4227], ["C", 0.5, 1.0, 0.4227], ["C", 0.6667, 0.3333, 0.4227], ["C", 0.8333, 0.6667, 0.4227], ["C", 0.8333, 0.1667, 0.4227], ["Si", 1.0, 0.5, 0.381], ["Si", 0.1667, 0.8333, 0.381], ["Si", 0.0, 0.0, 0.381], ["Si", 0.1667, 0.3333, 0.381], ["Si", 0.3333, 0.6667, 0.381], ["Si", 0.3333, 0.1667, 0.381], ["Si", 0.5, 0.5, 0.381], ["Si", 0.6667, 0.8333, 0.381], ["Si", 0.5, 1.0, 0.381], ["Si", 0.6667, 0.3333, 0.381], ["Si", 0.8333, 0.6667, 0.381], ["Si", 0.8333, 0.1667, 0.381], ["C", 0.1667, 0.6667, 0.3672], ["C", 0.3333, 0.0, 0.3672], ["C", 0.1667, 0.1667, 0.3672], ["C", 0.3333, 0.5, 0.3672], ["C", 0.5, 0.8333, 0.3672], ["C", 0.5, 0.3333, 0.3672], ["C", 0.6667, 0.6667, 0.3672], ["C", 0.8333, 0.0, 0.3672], ["C", 0.6667, 0.1667, 0.3672], ["C", 0.8333, 0.5, 0.3672], ["C", 0.0, 0.8333, 0.3672], ["C", 0.0, 0.3333, 0.3672], ["H", 0.1667, 0.6667, 0.3437], ["H", 0.3333, 0.0, 0.3437], ["H", 0.1667, 0.1667, 0.3437], ["H", 0.3333, 0.5, 0.3437], ["H", 0.5, 0.8333, 0.3437], ["H", 0.5, 0.3333, 0.3437], ["H", 0.6667, 0.6667, 0.3437], ["H", 0.8333, 0.0, 0.3437], ["H", 0.6667, 0.1667, 0.3437], ["H", 0.8333, 0.5, 0.3437], ["H", 0.0, 0.8333, 0.3437], ["H", 0.0, 0.3333, 0.3437], ["Si", 0.9968, 0.4986, 0.0021], ["Si", 0.166, 0.8315, 0.0009], ["Si", 0.9985, 0.0045, 0.9994], ["Si", 0.1651, 0.3329, 0.0017], ["Si", 0.3315, 0.6632, 0.002], ["Si", 0.3323, 0.1639, 0.9986], ["Si", 0.5008, 0.4991, 0.0006], ["Si", 0.6666, 0.8319, 0.9998], ["Si", 0.4943, 0.9916, 0.9998], ["Si", 0.6665, 0.33, 0.9978], ["Si", 0.8319, 0.6647, 0.9988], ["Si", 0.8305, 0.1636, 0.9993], ["C", 0.1654, 0.6654, 0.0151], ["C", 0.332, 0.999, 0.0139], ["C", 0.1677, 0.1671, 0.0136], ["C", 0.3331, 0.4976, 0.0142], ["C", 0.4992, 0.8296, 0.0141], ["C", 0.4996, 0.331, 0.0125], ["C", 0.6668, 0.6652, 0.014], ["C", 0.8313, 0.9987, 0.0139], ["C", 0.663, 0.1622, 0.0125], ["C", 0.8301, 0.4984, 0.0134], ["C", 0.9985, 0.834, 0.0122], ["C", 0.9977, 0.331, 0.0144], ["Si", 0.1665, 0.6667, 0.0559], ["Si", 0.3333, 0.0003, 0.0552], ["Si", 0.167, 0.1666, 0.0552], ["Si", 0.3334, 0.4994, 0.0557], ["Si", 0.5002, 0.8329, 0.0555], ["Si", 0.5001, 0.3326, 0.0547], ["Si", 0.667, 0.6664, 0.0553], ["Si", 0.8328, 0.9996, 0.0552], ["Si", 0.6658, 0.1657, 0.0546], ["Si", 0.832, 0.4996, 0.0551], ["Si", 0.9993, 0.8335, 0.0547], ["Si", 0.9992, 0.3324, 0.0556], ["C", 0.1667, 0.5, 0.0691], ["C", 0.3333, 0.8333, 0.0691], ["C", 0.1667, 1.0, 0.0691], ["C", 0.3333, 0.3333, 0.0691], ["C", 0.5, 0.6667, 0.0691], ["C", 0.5, 0.1667, 0.0691], ["C", 0.6667, 0.5, 0.0691], ["C", 0.8333, 0.8333, 0.0691], ["C", 0.6667, 1.0, 0.0691], ["C", 0.8333, 0.3333, 0.0691], ["C", 0.0, 0.6667, 0.0691], ["C", 0.0, 0.1667, 0.0691], ["Si", 0.1667, 0.5, 0.1107], ["Si", 0.3333, 0.8333, 0.1107], ["Si", 0.1667, 1.0, 0.1107], ["Si", 0.3333, 0.3333, 0.1107], ["Si", 0.5, 0.6667, 0.1107], ["Si", 0.5, 0.1667, 0.1107], ["Si", 0.6667, 0.5, 0.1107], ["Si", 0.8333, 0.8333, 0.1107], ["Si", 0.6667, 1.0, 0.1107], ["Si", 0.8333, 0.3333, 0.1107], ["Si", 0.0, 0.6667, 0.1107], ["Si", 0.0, 0.1667, 0.1107], ["C", 0.1667, 0.6667, 0.1246], ["C", 0.3333, 0.0, 0.1246], ["C", 0.1667, 0.1667, 0.1246], ["C", 0.3333, 0.5, 0.1246], ["C", 0.5, 0.8333, 0.1246], ["C", 0.5, 0.3333, 0.1246], ["C", 0.6667, 0.6667, 0.1246], ["C", 0.8333, 0.0, 0.1246], ["C", 0.6667, 0.1667, 0.1246], ["C", 0.8333, 0.5, 0.1246], ["C", 0.0, 0.8333, 0.1246], ["C", 0.0, 0.3333, 0.1246], ["Si", 0.1667, 0.6667, 0.1661], ["Si", 0.3333, 0.0, 0.1661], ["Si", 0.1667, 0.1667, 0.1661], ["Si", 0.3333, 0.5, 0.1661], ["Si", 0.5, 0.8333, 0.1661], ["Si", 0.5, 0.3333, 0.1661], ["Si", 0.6667, 0.6667, 0.1661], ["Si", 0.8333, 0.0, 0.1661], ["Si", 0.6667, 0.1667, 0.1661], ["Si", 0.8333, 0.5, 0.1661], ["Si", 0.0, 0.8333, 0.1661], ["Si", 0.0, 0.3333, 0.1661], ["C", 1.0, 0.5, 0.1798], ["C", 0.1667, 0.8333, 0.1798], ["C", 0.0, 0.0, 0.1798], ["C", 0.1667, 0.3333, 0.1798], ["C", 0.3333, 0.6667, 0.1798], ["C", 0.3333, 0.1667, 0.1798], ["C", 0.5, 0.5, 0.1798], ["C", 0.6667, 0.8333, 0.1798], ["C", 0.5, 1.0, 0.1798], ["C", 0.6667, 0.3333, 0.1798], ["C", 0.8333, 0.6667, 0.1798], ["C", 0.8333, 0.1667, 0.1798], ["Si", 1.0, 0.5, 0.2214], ["Si", 0.1667, 0.8333, 0.2214], ["Si", 0.0, 0.0, 0.2214], ["Si", 0.1667, 0.3333, 0.2214], ["Si", 0.3333, 0.6667, 0.2214], ["Si", 0.3333, 0.1667, 0.2214], ["Si", 0.5, 0.5, 0.2214], ["Si", 0.6667, 0.8333, 0.2214], ["Si", 0.5, 1.0, 0.2214], ["Si", 0.6667, 0.3333, 0.2214], ["Si", 0.8333, 0.6667, 0.2214], ["Si", 0.8333, 0.1667, 0.2214], ["C", 0.1667, 0.6667, 0.2353], ["C", 0.3333, 0.0, 0.2353], ["C", 0.1667, 0.1667, 0.2353], ["C", 0.3333, 0.5, 0.2353], ["C", 0.5, 0.8333, 0.2353], ["C", 0.5, 0.3333, 0.2353], ["C", 0.6667, 0.6667, 0.2353], ["C", 0.8333, 0.0, 0.2353], ["C", 0.6667, 0.1667, 0.2353], ["C", 0.8333, 0.5, 0.2353], ["C", 0.0, 0.8333, 0.2353], ["C", 0.0, 0.3333, 0.2353], ["H", 0.1667, 0.6667, 0.2588], ["H", 0.3333, 0.0, 0.2588], ["H", 0.1667, 0.1667, 0.2588], ["H", 0.3333, 0.5, 0.2588], ["H", 0.5, 0.8333, 0.2588], ["H", 0.5, 0.3333, 0.2588], ["H", 0.6667, 0.6667, 0.2588], ["H", 0.8333, 0.0, 0.2588], ["H", 0.6667, 0.1667, 0.2588], ["H", 0.8333, 0.5, 0.2588], ["H", 0.0, 0.8333, 0.2588], ["H", 0.0, 0.3333, 0.2588], ["O", 0.9933, 0.853, 0.8829], ["La", 0.3474, 0.8896, 0.7966], ["La", 0.2178, 0.176, 0.7454], ["O", 0.6718, 0.3255, 0.9619], ["O", 0.7876, 0.5398, 0.8075], ["O", 0.6628, 0.8303, 0.6372], ["La", 0.7996, 0.9073, 0.8897], ["O", 0.8102, 0.2234, 0.8133], ["O", 0.0201, 0.1186, 0.9108], ["La", 0.1168, 0.9519, 0.9268], ["O", 0.0167, 0.9089, 0.8097], ["O", 0.1498, 0.7979, 0.6368], ["O", 0.8226, 0.6822, 0.6401], ["O", 0.3691, 0.1025, 0.7677], ["La", 0.2406, 0.0724, 0.8493], ["O", 0.3298, 0.1605, 0.9622], ["O", 0.2991, 0.1335, 0.898], ["La", 0.5074, 0.6143, 0.7436], ["La", 0.653, 0.1092, 0.8497], ["O", 0.0335, 0.2093, 0.6909], ["Al", 0.02, 0.1789, 0.6527], ["O", 0.3802, 0.3312, 0.8342], ["La", 0.5256, 0.1428, 0.9252], ["O", 0.6411, 0.7215, 0.6916], ["O", 0.9153, 0.5417, 0.7325], ["O", 0.3505, 0.9059, 0.9122], ["O", 0.6522, 0.3341, 0.7014], ["O", 0.4583, 0.1151, 0.8272], ["Al", 0.3133, 0.4291, 0.8135], ["La", 0.8999, 0.7169, 0.7685], ["O", 0.9965, 0.5255, 0.8713], ["O", 0.3074, 0.4667, 0.8888], ["O", 0.0051, 0.0158, 0.6396], ["O", 0.1783, 0.6458, 0.9229], ["O", 0.5448, 0.852, 0.8686], ["O", 0.1742, 0.8276, 0.9648], ["O", 0.1275, 0.3604, 0.8179], ["O", 0.314, 0.6522, 0.9655], ["O", 0.5233, 0.5283, 0.6391], ["O", 0.7389, 0.2245, 0.8962], ["La", 0.5153, 0.0841, 0.7295], ["Al", 0.5614, 0.7752, 0.835], ["O", 0.4691, 0.9601, 0.9642], ["La", 0.9617, 0.6963, 0.8429], ["O", 0.1244, 0.5092, 0.6852], ["Al", 0.663, 0.6669, 0.9487], ["La", 0.508, 0.8585, 0.6728], ["O", 0.3388, 0.1228, 0.7043], ["O", 0.0063, 0.0339, 0.9637], ["La", 0.1731, 0.6647, 0.7306], ["La", 0.0339, 0.317, 0.8704], ["O", 0.0008, 0.5005, 0.9664], ["La", 0.4643, 0.3289, 0.6727], ["Al", 0.9911, 0.1909, 0.9436], ["O", 0.6707, 0.3353, 0.64], ["La", 0.3468, 0.3412, 0.9267], ["O", 0.5772, 0.3825, 0.9039], ["Al", 0.7313, 0.4228, 0.7343], ["Al", 0.144, 0.5015, 0.9466], ["O", 0.1514, 0.4387, 0.7402], ["La", 0.8393, 0.98, 0.7218], ["La", 0.832, 0.3266, 0.6734], ["Al", 0.6743, 0.6891, 0.6551], ["O", 0.3244, 0.6709, 0.6381], ["O", 0.6901, 0.069, 0.6986], ["O", 0.1219, 0.7056, 0.7795], ["O", 0.8756, 0.0787, 0.8538], ["O", 0.1614, 0.3435, 0.9642], ["O", 0.5081, 0.5116, 0.964], ["O", 0.6946, 0.2768, 0.7579], ["La", 0.9666, 0.3651, 0.7804], ["O", 0.0048, 0.51, 0.6376], ["O", 0.7415, 0.8154, 0.7604], ["La", 0.5414, 0.5187, 0.8694], ["O", 0.0237, 0.3574, 0.9225], ["O", 0.2254, 0.834, 0.8427], ["O", 0.3783, 0.4125, 0.7782], ["O", 0.7089, 0.749, 0.844], ["La", 0.2862, 0.7054, 0.8779], ["La", 0.8538, 0.4526, 0.9204], ["O", 0.8401, 0.1649, 0.9637], ["O", 0.5857, 0.9091, 0.81], ["O", 0.6558, 0.6752, 0.9109], ["O", 0.4066, 0.6088, 0.8283], ["O", 0.0354, 0.9363, 0.7231], ["O", 0.9654, 0.1383, 0.761], ["O", 0.316, 0.1489, 0.6396], ["O", 0.8612, 0.1744, 0.6384], ["O", 0.3364, 0.3989, 0.7073], ["Al", 0.1667, 0.3902, 0.7036], ["O", 0.1694, 0.3273, 0.6376], ["La", 0.8549, 0.9994, 0.8039], ["La", 0.558, 0.3328, 0.7952], ["La", 0.1544, 0.9501, 0.6751], ["O", 0.8188, 0.6627, 0.9622], ["O", 0.6504, 0.5125, 0.75], ["O", 0.4272, 0.8219, 0.7414], ["Al", 0.1664, 0.648, 0.6567], ["Al", 0.3091, 0.8038, 0.9456], ["O", 0.2498, 0.7923, 0.6855], ["O", 0.6676, 0.8195, 0.9641], ["O", 0.5047, 0.0034, 0.6388]]}, "definitions": "The barrier for holes is the channel's valence edge less the insulator's, and that for electrons is the insulator's conduction edge less the channel's. By our own rule, the glass's valence edge passes over one filled level for every 20 anions, which in oxides usually puts it 0.2 to 0.7 eV under the highest, and with nitrogen can put it further. Its conduction edge passes over up to as many empty levels that are spread over fewer than ten atoms.", "run_times": ["r²SCAN and HSE06 on the channel's crystal (8 atoms): 8 s on 16 vCPUs (Intel Xeon).", "melt, quench and vibrations of the glass with PET-MAD, 6 runs (100 atoms): 1,392 to 1,941 s each on 4 vCPUs (AMD EPYC).", "r²SCAN relaxation of the glass in the DFT code, 6 runs (100 atoms): 110 to 1,092 s each on 16 vCPUs (AMD EPYC, Intel Xeon).", "levels of the glass in the DFT code, once with HSE06 and twice with dielectric-dependent PBE0, 6 runs (100 atoms): 223 to 820 s each on 16 vCPUs (AMD EPYC, Intel Xeon).", "melt and quench of the insulator on the channel with PET-MAD, 10 runs (270 atoms): 967 to 1,431 s each on 16 vCPUs (AMD EPYC).", "r²SCAN relaxation of the stack in the DFT code, 10 runs (366 atoms): 293 to 808 s each on 16 vCPUs (AMD EPYC, Intel Xeon)."]}